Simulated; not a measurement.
{"step": "Si–Si + H₂ → Si–H + H–Si", "site": "a vacancy of O", "place": "5.6 Å into the amorphous SiO₂ from interface 2, the C face, (000-1), of 4H-SiC under SiO₂", "stack": "SiO₂ on the polar faces of 4H-SiC", "series": ["the reactions of one O vacancy (at O270, a vacancy of O) in a stack of SiO₂ on the polar faces of 4H-SiC, by the reagent", "the step Si–Si + H₂ → Si–H + H–Si, at the O vacancy of amorphous SiO₂ in a stack of SiO₂ on the polar faces of 4H-SiC, by its depth at interface 2, the C face, (000-1), of 4H-SiC under SiO₂"], "model": "The clean cell has 282 atoms and is 11.1 × 11.1 Å in the plane. It repeats 15 Å of 4H-SiC and 11 Å of amorphous SiO₂, with no vacuum. In the plane the 4H-SiC has r²SCAN's lattice constant (a = 3.078 Å). The film is one small, fully bonded network of about 2.2 g/cm³, which stands in for the glass. Interface 1 has 11 Si–O bonds to the film, with one C adatom on three Si. Interface 2 has eight C–Si and three C–O bonds to the film. The cell is one of 48 networks that were annealed by switching bonds under a model of springs, with eight H atoms on chosen sorts of site. The learned potential PET-MAD relaxed the lowest, and r²SCAN chose among eight for a low energy, a clean gap, a small field in the channel and a usual density. The cell was aged until 47 anneals and pushes with PET-MAD proposed nothing that r²SCAN put 0.01 eV lower. r²SCAN then relaxed its atoms and its period. A real interface has many local structures, and this is only one.", "method": "Plane-wave PAW DFT in our DFT code, with waves that fade out about a cutoff of 510 eV and end at 561, the one k-point (¼, ¼, ¼) and 0.01 eV of Gaussian smearing. A model of springs sketched routes for this step, with its possible partners and the sides from which they meet. A learned potential followed those, and proposed 4 routes. The meta-GGA r²SCAN took a single point at each one's top, and relaxed the ends of the lowest 2, with all atoms free in a fixed lattice. It ran a climbing-image nudged elastic band of five inner images on 1 of them. The screened hybrid HSE06 then relaxed that route's ends and band again. The values in the double range-separated hybrid HISS are single points on HSE06's structures. The values in r²SCAN+rVV10 and the GGA RPBE are single points on r²SCAN's structures. The periodic images of each stage's fitted dipole are removed by this study's own model of layered dielectrics. Every functional's start, top and end were solved with a search for lower electronic states. This is one step at one site of one model, and another mechanism can be lower. The energies have no vibrations, tunnelling or temperature.", "known_errors": "Against 10 measured activation energies of H₂'s reaction with dangling bonds and of the H's loss, with zero-point terms, HSE06 was 0.35 eV off on average (16% of their size). That missed our marks, but beat predicting no change between like cases. The others' mean misses were: HISS 0.36 eV (17%), r²SCAN 0.39 eV (18%). At the Si and Ge of a channel, its barriers counted from H₂ in the gas were on average 0.33 eV too low (21%), and its energies to free an H atom 0.48 eV too high (18%). Some of the measured barriers count from H₂ dissolved in the oxide, which could move that first error by 0.1 eV (6%) either way. Those are all in Si, SiGe, SiC or SiO₂, and no other material's, passivant's or step's energy was checked. In 162 cases drawn at random, a wider search from another seed found a top over 0.1 eV lower in r²SCAN for 11, by up to 1.05 eV (65% of its barrier). In 124 cases, VASP's r²SCAN barrier on the same structures differed by 0.01 eV on average (0.9%). A site alone was relaxed once from the clean stack's structure, with no search for lower forms. ", "conventions": "The reaction energy is the end's less the start's. Each is this route's own local minimum, with the reactants or the products side by side, and their lowest form can lie well under it. Atoms keep their numbers in the clean stack, but for added ones and the site's own H, which follow those, and z runs across the layers. Each near atom is given in one periodic image, so a bond may cross the cell's edge. An IAO charge is an atom's charge in our DFT code's intrinsic atomic orbitals.", "bonds_in_HSE06": {"broken": ["Si203–Si216", "H283–H284"], "formed": ["Si203–H284", "Si216–H283"]}, "barrier_eV": {"HSE06": 2.48, "HISS": 2.59, "r²SCAN": 2.44, "r²SCAN+rVV10": 2.45, "RPBE": 2.64}, "reverse_barrier_eV": {"HSE06": 2.94, "HISS": 3.23, "r²SCAN": 2.88, "r²SCAN+rVV10": 2.88, "RPBE": 2.65}, "reaction_energy_eV": {"HSE06": -0.46, "HISS": -0.64, "r²SCAN": -0.44, "r²SCAN+rVV10": -0.43, "RPBE": -0.01}, "eV over the neutral site alone and H₂ in the gas": {"start": {"HSE06": 0.06, "HISS": 0.03, "r²SCAN": 0.02, "r²SCAN+rVV10": -0.07, "RPBE": 0.2}, "top": {"HSE06": 2.54, "HISS": 2.61, "r²SCAN": 2.46, "r²SCAN+rVV10": 2.38, "RPBE": 2.85}, "end": {"HSE06": -0.4, "HISS": -0.61, "r²SCAN": -0.42, "r²SCAN+rVV10": -0.5, "RPBE": 0.2}}, "agreement_of_the_functionals": {"spread_of_the_barrier": "0.20 eV, or 8% of HSE06's barrier", "all_give_the_reaction_energy_one_sign": true}, "paths": {"HSE06": {"distance_along_it_angstrom": [0.0, 1.79, 3.25, 5.08, 6.71, 8.8, 10.66], "uncorrected_energy_eV": [0.0, 0.04, 0.1, 0.54, 2.48, -0.06, -0.46], "lengths_angstrom": {"Si203–Si216": [2.42, 2.42, 2.42, 2.44, 2.8, 3.74, 3.61], "Si203–H284": [4.78, 3.73, 3.13, 2.5, 1.66, 1.45, 1.45], "Si216–H283": [5.67, 4.99, 4.15, 2.84, 1.92, 1.43, 1.46], "H283–H284": [0.74, 0.74, 0.74, 0.74, 1.07, 1.66, 2.04]}}, "r²SCAN": {"distance_along_it_angstrom": [0.0, 0.95, 2.78, 4.91, 6.86, 8.58, 10.61], "uncorrected_energy_eV": [0.0, 0.01, 0.05, 0.47, 2.44, 0.14, -0.44], "lengths_angstrom": {"Si203–Si216": [2.42, 2.42, 2.42, 2.43, 2.79, 3.62, 3.59], "Si203–H284": [4.85, 4.29, 3.45, 2.69, 1.67, 1.45, 1.45], "Si216–H283": [5.72, 5.14, 4.6, 2.99, 1.91, 1.43, 1.46], "H283–H284": [0.74, 0.74, 0.74, 0.74, 1.08, 1.62, 2.07]}}}, "hydrogen's_vibrations_in_r²SCAN": {"moving_atoms_with_all_others_held": ["H283", "H284"], "harmonic_modes_per_cm": {"start": [99, 173, 221, 323, 358, 4423], "top": ["1284i", 722, 1134, 1205, 1690, 1981], "end": [769, 821, 892, 1023, 2322, 2346], "H₂ in the gas": [4437]}, "zero_point_energy_to_add_eV": {"barrier": {"H": 0.07, "D": 0.05}, "top_over_H₂_in_the_gas": {"H": 0.14, "D": 0.1}, "reverse_barrier": {"H": -0.089, "D": -0.063}, "reaction_energy": {"H": 0.16, "D": 0.113}}}, "rates": {"about": "Estimates as (kT/h) exp(−barrier/kT), with any zero-point term above, and with no entropy or tunnelling. They are for atoms that already lie as at that end, so the supply of a reactant isn't in them. A barrier under 0.15 eV has none, nor has a path with no top between its ends, or an end that is held or that lies over a dip. The isotope ratio is from the harmonic partition functions of the modes above. An error of 0.1 eV is a factor of 18 at 125 °C, and of 6 at 400 °C.", "forward at 125 °C": {"log10_per_second": {"HSE06": -19.4, "HISS": -20.8, "r²SCAN": -18.9, "r²SCAN+rVV10": -19.0, "RPBE": -21.4}, "spread_in_decades": 2.5, "rate_over_that_with_D_for_every_moving_H": 1.5}, "forward at 400 °C": {"log10_per_second": {"HSE06": -5.9, "HISS": -6.8, "r²SCAN": -5.6, "r²SCAN+rVV10": -5.7, "RPBE": -7.1}, "spread_in_decades": 1.5, "rate_over_that_with_D_for_every_moving_H": 1.8}, "reverse at 125 °C": {"log10_per_second": {"HSE06": -23.2, "HISS": -26.8, "r²SCAN": -22.4, "r²SCAN+rVV10": -22.4, "RPBE": -19.5}, "spread_in_decades": 7.3, "rate_over_that_with_D_for_every_moving_H": 2.4}, "reverse at 400 °C": {"log10_per_second": {"HSE06": -8.2, "HISS": -10.4, "r²SCAN": -7.7, "r²SCAN+rVV10": -7.7, "RPBE": -6.0}, "spread_in_decades": 4.4, "rate_over_that_with_D_for_every_moving_H": 1.8}}, "electrons_in_HSE06": {"gap of 4H-SiC, eV": 3.13, "start": {"iao_charges": {"H283": 0.0, "H284": 0.0, "Si203": 1.36, "Si216": 1.4}, "localised orbitals over the valence edge of 4H-SiC": [{"eV": -1.22, "spin": "both", "filling": 1.0, "largest_shares": {"Si203": 0.11, "Si216": 0.1, "O244": 0.06, "O223": 0.04}}]}, "top": {"iao_charges": {"H283": 0.03, "H284": -0.16, "Si203": 1.53, "Si216": 1.35}, "localised orbitals over the valence edge of 4H-SiC": [{"eV": 0.65, "spin": "both", "filling": 1.0, "largest_shares": {"H284": 0.28, "Si216": 0.18, "H283": 0.17, "O244": 0.06}}]}, "end": {"iao_charges": {"H283": -0.19, "H284": -0.17, "Si203": 1.54, "Si216": 1.57}}}, "ends_in_HSE06": {"start": [{"atom": "H283", "bonds_angstrom": {"H284": 0.743}}, {"atom": "H284", "bonds_angstrom": {"H283": 0.743}}, {"atom": "Si203", "bonds_angstrom": {"O276": 1.633, "O244": 1.643, "O247": 1.65, "Si216": 2.424}, "bond_angles_degrees": [93.8, 100.9, 105.5, 112.8, 115.8, 126.7]}, {"atom": "Si216", "bonds_angstrom": {"O223": 1.622, "O269": 1.644, "O260": 1.648, "Si203": 2.424}, "bond_angles_degrees": [100.9, 102.6, 105.5, 109.4, 110.9, 126.8]}], "end": [{"atom": "H283", "bonds_angstrom": {"Si216": 1.457}}, {"atom": "H284", "bonds_angstrom": {"Si203": 1.454}}, {"atom": "Si203", "bonds_angstrom": {"H284": 1.454, "O244": 1.618, "O276": 1.634, "O247": 1.638}, "bond_angles_degrees": [104.3, 104.5, 106.8, 111.5, 114.4, 115.4]}, {"atom": "Si216", "bonds_angstrom": {"H283": 1.457, "O223": 1.62, "O269": 1.635, "O260": 1.648}, "bond_angles_degrees": [104.0, 104.0, 106.5, 108.3, 114.3, 120.1]}]}, "near_atoms_in_HSE06_angstrom": {"start": {"H284": [-3.48, 1.49, 0.71], "H283": [-3.19, 0.83, 0.87], "Si203": [-0.14, -1.23, -1.34], "O276": [-1.67, -1.09, -0.78], "O247": [0.08, 0.25, -2.02], "O268": [0.04, 2.5, -0.68], "O261": [1.0, 0.64, 2.23], "Si207": [-0.55, 1.76, -1.98], "Si216": [1.41, -2.41, 0.11], "O244": [-0.19, -2.44, -2.45], "O231": [3.19, 0.63, 0.77], "O260": [2.32, -1.76, 1.32], "O245": [-2.17, 1.85, -1.94], "O242": [-0.15, -1.7, 3.15], "Si188": [-3.0, -1.2, -1.71], "O223": [0.46, -3.6, 0.67], "Si212": [3.69, -0.87, 1.15], "O269": [2.55, -3.05, -0.89], "O224": [-2.64, -0.95, -3.31], "H189": [-4.01, -0.27, -1.23], "O262": [-2.32, 2.07, 3.33], "Si200": [-0.37, -4.06, -2.61], "O281": [3.65, -1.55, -2.68], "Si193": [3.97, -2.43, -1.36], "O227": [-0.84, -4.77, -1.23], "H182": [-0.26, -1.74, -4.76], "Si192": [-0.33, -4.97, 0.28], "O249": [-3.97, -0.17, 3.33], "O246": [0.76, -4.14, 3.33], "O254": [-4.05, 3.4, -0.99], "Si196": [-3.69, 1.34, 3.85], "O228": [-5.06, 2.04, 3.31], "O252": [-4.45, 4.48, 1.25]}, "top, those over 0.1 Å from the start": {"H284": [0.0, 0.0, 0.0], "H283": [0.58, -0.9, 0.04], "Si203": [-0.31, -1.03, -1.27], "O276": [-1.85, -1.0, -0.77], "O247": [-0.04, 0.25, -2.27], "O268": [0.08, 2.4, -0.74], "Si216": [1.5, -2.57, 0.2], "O244": [-0.23, -2.38, -2.22], "O231": [3.16, 0.49, 0.76], "O260": [2.46, -1.96, 1.43], "Si188": [-3.14, -1.18, -1.74], "O223": [0.53, -3.75, 0.73], "Si212": [3.74, -0.98, 1.17], "O269": [2.59, -3.16, -0.87], "H189": [-4.19, -0.26, -1.31], "Si200": [-0.38, -3.98, -2.53]}, "end, those over 0.1 Å from the start": {"H284": [1.08, -0.75, -1.08], "H283": [0.55, -2.1, 0.37], "Si203": [-0.12, -1.0, -1.86], "O276": [-1.51, -1.0, -0.99], "O247": [-0.25, 0.3, -2.84], "O268": [0.3, 2.0, -0.93], "Si207": [-0.6, 1.77, -2.24], "Si216": [1.7, -2.99, 0.54], "O244": [-0.05, -2.43, -2.62], "O231": [3.07, 0.3, 0.82], "O260": [2.7, -2.26, 1.62], "O245": [-2.17, 1.96, -1.92], "O223": [1.03, -4.42, 0.88], "Si212": [3.79, -1.09, 1.25], "O269": [2.62, -3.16, -0.8], "H189": [-3.92, -0.21, -1.18], "Si200": [-0.27, -4.04, -2.57], "O227": [-0.66, -4.57, -1.1], "Si192": [-0.22, -5.27, 0.29], "O254": [-4.15, 3.35, -0.99]}}, "run_times": ["r²SCAN relaxation in our DFT code (282 atoms): 48 s on 16 vCPUs (AMD EPYC).", "r²SCAN single point with a search for lower states in our DFT code, 5 runs (281 to 283 atoms): 100 to 443 s each on 16 vCPUs (AMD EPYC, AMD EPYC 9755, Intel Xeon).", "sketches of the reaction's routes from a model of springs: 7 s on 2 vCPUs (AMD EPYC).", "searches for saddles and their ends with a learned potential, and not DFT (283 atoms): 79 s on one shared H100.", "r²SCAN single point in our DFT code, 4 runs (283 atoms): 52 to 85 s each on 16 vCPUs (AMD EPYC, AMD EPYC 9755).", "r²SCAN relaxation of a reaction's end in our DFT code, 5 runs (281 to 283 atoms): 69 to 157 s each on 16 vCPUs (AMD EPYC, Intel Xeon, Intel Xeon 6975P-C).", "r²SCAN elastic band in our DFT code (283 atoms): 3,432 s on 16 vCPUs (Intel Xeon).", "HSE06 relaxation in our DFT code (282 atoms): 221 s on 16 vCPUs (AMD EPYC).", "HSE06 single point with a search for lower states in our DFT code (282 atoms): 29 s on one H200.", "HSE06 relaxation of a reaction's end in our DFT code, 3 runs (281 to 283 atoms): 314 to 402 s each on 16 vCPUs (Intel Xeon).", "HSE06 elastic band in our DFT code (283 atoms): 2,456 s on 32 vCPUs (Intel Xeon).", "HSE06 single point with a search for lower states in our DFT code, 4 runs (281 to 283 atoms): 472 to 929 s each on 32 vCPUs (AMD EPYC, Intel Xeon).", "HISS single point with a search for lower states in our DFT code, 4 runs (281 to 283 atoms): 540 to 1,183 s each on 32 vCPUs (AMD EPYC, Intel Xeon).", "HISS single point with a search for lower states in our DFT code (282 atoms): 53 s on one H200.", "RPBE single point with a search for lower states in our DFT code, 5 runs (281 to 283 atoms): 64 to 152 s each on 16 vCPUs (AMD EPYC, Intel Xeon, Intel Xeon 6975P-C).", "r²SCAN+rVV10 single point with a search for lower states in our DFT code, 5 runs (281 to 283 atoms): 80 to 162 s each on 16 vCPUs (AMD EPYC, Intel Xeon).", "r²SCAN displacements of hydrogen in our DFT code, 3 runs (283 atoms): 330 to 684 s each on 16 vCPUs (AMD EPYC, Intel Xeon, Intel Xeon 6975P-C)."]}